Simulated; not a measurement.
{"formula": "CsLaO2", "space_group": "P6_3/mmc", "property": "relaxed structure and formation energy", "method": {"name": "r²SCAN", "program": "dft", "known_error": "On oxides and halides in our tests, it missed measured formation enthalpies by 0.07 eV per atom and volumes by 1% on average. Its competing phases and elements may have used any of our builds. Put on one zero, their energies agreed within 0.13 meV per atom in nine of ten, but about one magnetic run in fifty ended in another state."}, "notes": ["A learned potential took the relaxation's first steps, and DFT finished it. No distortion of lower symmetry was looked for, except any that an order of spins or orbitals brings, so the crystal may be unstable against one.", "The hull is built from a list of measured and predicted phases of these elements, in the same method. Most of those were relaxed by a learned potential and then loosely by DFT, which in a few left the potential's cell as it was.", "The formation energy is relative to bcc Cs, double hcp La and O₂ molecules.", "The relaxed crystal is itself among the listed phases, one from the Materials Project.", "The gap in r²SCAN is typically 20 to 30% too narrow, by our tests."], "caution": "Some of these results are doubtful; see the notes after them.", "structure": {"cell": {"a": 3.768, "c": 13.761}, "sites": [["Cs", "2c", "1/3", "2/3", 0.25], ["La", "2a", 0, 0, 0], ["O", "4f", "1/3", "2/3", 0.5856]], "relaxed_in": "r²SCAN", "before_relaxation": {"source": "a calculated one from the Materials Project", "space_group": "P6_3/mmc", "cell": {"a": 3.766, "c": 13.753}, "sites": [["Cs", "2c", "1/3", "2/3", 0.25], ["La", "2a", 0, 0, 0], ["O", "4f", "1/3", "2/3", 0.5855]]}}, "values": {"formation_energy_eV_per_atom": -2.801, "energy_above_hull_meV_per_atom": 0, "cohesive_energy_eV_per_atom": 5.37, "band_gap_eV": 3.36, "gap_is_direct": false, "least_direct_gap_eV": 3.41, "density_g_per_cm3": 5.96, "volume_Å3_per_atom": 21.15, "magnetic_order": "none", "dimensions_of_bonding": 3, "is_polar": false, "nearest_neighbours_Å": {"La–O": 2.47, "Cs–O": 3.14}, "neighbours": {"Cs": "6 O at 3.14 Å [CsO₆ trigonal prism]", "La": "6 O at 2.47 Å [LaO₆ octahedron, angles 81 to 99°]", "O": "3 La at 2.47 Å and 3 Cs at 3.14 Å"}, "shortest_distances_of_other_pairs_Å": {"Cs–Cs": 3.77, "La–La": 3.77}, "lowest_mixture_of_other_formulas": [{"formula": "La2O3", "space_group": "P-3m1", "share_of_atoms": 0.5, "formation_energy_eV_per_atom": -3.683, "structure_is_from": "the Materials Project"}, {"formula": "Cs5LaO4", "space_group": "P2_1/c", "share_of_atoms": 0.5, "formation_energy_eV_per_atom": -1.77, "structure_is_by_analogy": true}], "energy_above_that_mixture_meV_per_atom": -75}, "notes_on_the_results": {"notes": ["Through its 6 O, La shares edges with 6 La. That count leaves out Cs.", "Another structure of this formula, one built by analogy with a form of RbLaO₂, in space group R-3m, lies 4 meV per atom above the crystal, which counts as a tie, and has nearly the same volume.", "No moments survive from a start with parallel spins.", "The band gap is indirect, from K to M. The least direct gap lies at M."]}, "run_times": {"relaxation_and_ground_state": ["The learned potential PET-MAD, first guess at the structure, which DFT may not use (8 atoms): 11 s on 4 vCPUs (AMD EPYC).", "r²SCAN single point, 2 runs (8 atoms): 8 s (72 k-points, spin-polarised) and 10 s (300 k-points) on 4 vCPUs (Intel Xeon).", "r²SCAN relaxation (8 atoms, 72 k-points, 5 steps): 8 s on 4 vCPUs (Intel Xeon 6975P-C).", "r²SCAN single point with band energies, 3 runs (8 atoms, 72 k-points): from 4 s (bands at 19 k-points) to 7 s (bands at 25 k-points) on 4 vCPUs, summing to 18 s.", "Together these used 3.7 vCPU-minutes."]}}